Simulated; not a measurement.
{"formula": "ThPS", "space_group": "P4/nmm", "property": "relaxed structure and formation energy", "method": {"name": "r²SCAN", "program": "our DFT code", "known_error": "On compounds other than oxides and halides in our tests, it missed measured formation enthalpies by 0.06 eV per atom and volumes by 1.6% on average. Its competing phases and elements may have used any of our builds. Put on one zero, their energies agreed within 0.13 meV per atom in nine of ten, but about one magnetic run in fifty ended in another state."}, "notes": ["A learned potential took the relaxation's first steps, and DFT finished it. No distortion of lower symmetry was looked for, except any that an order of spins or orbitals brings, so the crystal may be unstable against one.", "The values with spin–orbit coupling rest on a further run, with no atom moved. All the others leave it out. In our tests on ThN and ThTe, the coupling raised the formation energy by 0.01 eV per atom in our DFT code, but by 0.06 and 0.03 in VASP.", "The hull is built from a list of measured and predicted phases of these elements, in the same method. Most of those were relaxed by a learned potential and then loosely by DFT, which in a few left the potential's cell as it was.", "In our tests the cohesive energies of Th to Cm missed by up to 1 eV per atom.", "The states at the Fermi level are averaged over about 0.1 eV.", "The formation energy is relative to fcc Th, black P (measured enthalpies usually start from red P or else from white P, which lies higher) and orthorhombic S₈.", "A real form can lie above another if it is made at high pressure or temperature. DFT can also misrank two forms, as r²SCAN puts rutile above anatase, and hcp Co above bcc.", "Thorium has no stable isotope, so this crystal is radioactive."], "structure": {"origin_choice": 2, "cell": {"a": 3.972, "c": 8.223}, "sites": [["Th", "2c", 0.25, 0.25, 0.266], ["P", "2a", 0.75, 0.25, 0], ["S", "2c", 0.25, 0.25, 0.6316]], "relaxed_in": "r²SCAN", "before_relaxation": {"source": "a calculated one from the Materials Project", "space_group": "P4/nmm", "origin_choice": 2, "cell": {"a": 3.986, "c": 8.18}, "sites": [["Th", "2c", 0.25, 0.25, 0.2641], ["P", "2a", 0.75, 0.25, 0], ["S", "2c", 0.25, 0.25, 0.6316]]}}, "values": {"formation_energy_eV_per_atom": -1.761, "energy_above_hull_meV_per_atom": 30, "cohesive_energy_eV_per_atom": 5.86, "band_gap_eV": 0.0, "states_at_fermi_level_per_eV_per_atom": 0.31, "unenhanced_sommerfeld_coefficient_mJ_per_K2_per_mol_of_atoms": 0.74, "density_g_per_cm3": 7.55, "volume_Å3_per_atom": 21.62, "magnetic_order": "none", "formation_energy_with_spin_orbit_eV_per_atom": -1.756, "band_gap_with_spin_orbit_eV": 0.0, "states_at_fermi_level_with_spin_orbit_per_eV_per_atom": 0.32, "dimensions_of_bonding": 3, "is_polar": false, "nearest_neighbours_Å": {"P–P": 2.81, "Th–S": 2.93}, "neighbours": {"Th": "5 S (4 at 2.93 and 1 at 3.01 Å) and 4 P at 2.95 Å", "P": "4 P at 2.81 Å and 4 Th at 2.95 Å", "S": "5 Th (4 at 2.93 and 1 at 3.01 Å)"}, "shortest_distances_of_other_pairs_Å": {"Th–Th": 3.97}, "lowest_mixture_of_other_formulas": [{"formula": "ThS2", "space_group": "Fm-3m", "share_of_atoms": 0.5, "formation_energy_eV_per_atom": -2.315, "structure_is_from": "Alexandria"}, {"formula": "Th3P4", "space_group": "I-43d", "share_of_atoms": 0.389, "formation_energy_eV_per_atom": -1.63, "structure_is_from": "the Materials Project"}, {"formula": "P", "share_of_atoms": 0.111}], "energy_above_that_mixture_meV_per_atom": 30}, "measured": ["Measured: band gap 0 eV (metallic, no gap)."], "notes_on_the_results": {"notes": ["Through its 4 P and 5 S, Th shares faces with 4 Th, edges with 8 Th, and corners with 4 Th.", "Another structure of this formula, one built by analogy with a form of PaPS, in space group I4/mmm, lies 9 meV per atom below the crystal. That structure has a formation energy of −1.770 eV per atom and 21.5 Å³ per atom, and is listed with 6 atoms in its primitive cell. On its own mesh of k-points, that structure's gap is zero in r²SCAN.", "The ThS₂ in the mixture lies 13 meV per atom below a measured form, which is in space group Pnma (COD 7222862).", "The relaxed crystal is itself among the listed phases, one from the Materials Project, and the Materials Project or the COD lists a sample in its space group.", "No lower state came from starting with parallel spins."]}, "run_times": {"relaxation_and_ground_state": ["Our DFT code, r²SCAN single point, 5 runs (6 atoms): from 6 s (294 k-points, light settings) to 16 s (294 k-points, spin-polarised, light settings) on 4 vCPUs, summing to 57 s.", "Our DFT code, r²SCAN relaxation (6 atoms, 294 k-points, 5 steps): 12 s on 4 vCPUs (AMD EPYC).", "Our DFT code, r²SCAN relaxation (6 atoms, 648 k-points, 5 steps): 8 s on 16 vCPUs (AMD EPYC).", "Our DFT code, r²SCAN single point with band energies (6 atoms, 384 k-points, bands at 164 k-points): 13 s on 4 vCPUs (AMD EPYC).", "Our DFT code, r²SCAN single point with density of states (6 atoms, 144 k-points, 1,152-point k-mesh for the density of states): 12 s on 4 vCPUs (AMD EPYC).", "Our DFT code, r²SCAN+SOC single point with density of states (6 atoms, 144 k-points, 1,152-point k-mesh for the density of states): 14 s on 16 vCPUs (AMD EPYC).", "Together these used 12 vCPU-minutes."]}}